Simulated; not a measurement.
{"formula": "La2Cu2AsO2Te", "space_group": "P4mm", "property": "optical response and colour of a metal", "method": {"name": "r²SCAN", "program": "dft", "known_error": "In our tests on 21 metals, its reflectance near 633 nm missed the measured one by 4 percentage points in the median, but by 19 to 28 in copper, TiN and AuAl₂, and in an earlier test by 38 in VN."}, "notes": ["The spectrum is that of independent particles, without local fields or spin–orbit coupling. The free electrons' damping isn't calculated, but taken as 0.1 eV. The transitions between bands are smeared by 0.1 eV, and their lifetimes, which would smooth peaks and dips, are left out.", "A reflectance is a flat surface's at normal incidence, and the colour is that of its mirror reflection in daylight. They and ε are means over polarisations. The film is free-standing and has that mean ε, and the sunlight is AM1.5G. The sphere is far smaller than the wavelength, and a value for a range is a mean over photon energy.", "r²SCAN puts the filled d bands of Cu too high, so any transitions from them begin too low, in a true metal by some tenths of an eV. r²SCAN misplaces the f levels of La, so the transitions from or to them are unreliable.", "The lowest plasmon is taken as the first energy at which ε₁ rises through zero with an ε₂ under 2, or under 5 if that zero is sharp. The strongest peak of energy loss can lie far higher."], "structure": {"cell": {"a": 4.074, "c": 9.37}, "sites": [["La", "1a", 0, 0, 0], ["La", "1b", 0.5, 0.5, 0.2615], ["Cu", "2c", 0.5, 0, 0.5915], ["As", "1a", 0, 0, 0.4496], ["O", "2c", 0.5, 0, 0.1261], ["Te", "1b", 0.5, 0.5, 0.7796]], "relaxed_in": "r²SCAN", "starting_structure": "a calculated one from the Open Quantum Materials Database"}, "values": {"unscreened_plasma_energy_of_free_electrons_eV": 2.36, "least_unscreened_plasma_energy_over_polarisations_eV": 0.43, "polarisation_of_plasmon_and_onset": "across c", "lowest_plasmon_eV": 1.39, "interband_onset_eV": null, "width_of_clear_window_above_plasmon_eV": 0.87, "reflectance_percent": {"450 nm": 29, "550 nm": 24, "633 nm": 20, "650 nm": 19}, "permittivity_at_633_nm": {"ε1": 6.7, "ε2": 0.87}, "interband_ε2": {"0.5 eV": 19, "0.75 eV": 10, "1 eV": 3.9, "1.25 eV": 1.2, "1.5 eV": 0.83, "2 eV": 0.77, "3 eV": 3.9, "5 eV": 6.0}, "colour_CIELAB": {"L*": 56, "a*": -3, "b*": -9, "C*": 9}, "sunlight_absorbed_by_an_opaque_piece_percent": 68, "daylight_through_a_10_nm_film_percent": 78, "width_of_hyperbolic_range_eV": 0.57, "absorption_of_a_small_sphere_in_water_um2_per_um3": {"400 to 700 nm": 2.7, "700 to 1350 nm": 12}, "mean_interband_ε2_from_800_to_2500_nm": 6.2}, "ground_state": {"method": "r²SCAN", "program": "dft", "energy_above_hull_meV_per_atom": 59, "magnetic_order": "none"}, "notes_on_the_results": {"notes": ["The free electrons' plasma energy is 2.36 eV (2.9 across c and 0.4 along c). The plasmon is given for light polarised across c, where the crystal conducts best. With the transitions between bands, the lowest plasmon lies at 1.39 eV, where that polarisation's ε₁ rises through zero and ε₂, with the free electrons' part, is 0.72. By axis, the lowest plasmons are: 1.39 eV across c and none under 8 eV (a zero at 4.01 eV is too damped) along c.", "Up to 8 eV, the mean ε₂ of the transitions between bands has local peaks of 20 at 0.4 eV, 15 at 3.5 eV and 8.6 at 6.3 eV. For light polarised across c, the ε₂ of the transitions between bands is already over 1 at 0.3 eV, the lowest energy that is looked at, so no onset is given. But it falls under 1 higher up. Counting only energies below 5 eV, it stays there longest from 1.24 eV, and that stretch ends at 2.26 eV. It stays under 1 from the plasmon up to 2.26 eV, which is a clear window of 0.87 eV.", "At 633 nm, depending on the polarisation, it reflects 17% across c and 25% along c, a contrast of 9 points by the unrounded values.", "Between 0.5 and 5 eV, a small sphere of it in water absorbs with its most prominent peak at 1.23 eV, where its cross-section for each volume is 56 μm² per μm³ and ε is −3.3 + 1.5i for the polarisation that absorbs most. The sphere's plasmon needs ε₁ near −3.5 and a small ε₂.", "From 0.77 eV to 1.34 eV the crystal is hyperbolic: ε₁ is negative for one polarisation and positive for another, and in both larger in size than ε₂. The loss matters least at 1.20 eV, where ε is −4.0 + 1.9i across c and 8.4 + 1.8i along c. Its lower end is set by the negative ε₁, and just beyond it ε is −15 + 15i across c. Its upper end is set by the negative ε₁, and just beyond it ε is −0.69 + 0.82i across c."]}, "run_times": {"this_property": ["r²SCAN single point with independent-particle optics (8 atoms, 384 k-points, 192-point k-mesh for the optics, 122 bands, k·p interpolation between the k-points): 66 s on 4 vCPUs (AMD EPYC)."]}}